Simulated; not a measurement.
{"formula": "La2AuGe3", "space_group": "Imm2", "property": "relaxed structure and formation energy", "method": {"name": "r²SCAN", "program": "our DFT code", "known_error": "On alloys and other crystals with few anions or none in our tests, it missed measured formation enthalpies by 0.05 eV per atom and volumes by 1.5% on average. Its competing phases and elements may have used one too. Put on one zero, their energies agreed within 0.13 meV per atom in nine of ten, but about one magnetic run in fifty ended in another state."}, "notes": ["A learned potential took the relaxation's first steps, and DFT finished it. No distortion of lower symmetry was looked for, except any that an order of spins or orbitals brings, so the crystal may be unstable against one.", "The values with spin–orbit coupling rest on a further run, with no atom moved. All the others leave it out. In our tests on six compounds, our DFT code and VASP differed by 0.01 eV per atom on average in the coupling's effect on the formation energy.", "The hull is built from a list of measured and predicted phases of these elements, in the same method. Most of those were relaxed by a learned potential and then loosely by DFT, which in a few left the potential's cell as it was.", "In our tests the cohesive energies of 22 transition metals missed by 0.4 eV per atom on average, and a compound carries its elements' errors in proportion.", "The states at the Fermi level are averaged over about 0.1 eV.", "A label such as La1 counts that element's sites, in the structure's order.", "The formation energy is relative to double hcp La, fcc Au and diamond Ge."], "values": {"formation_energy_eV_per_atom": -0.879, "energy_above_hull_meV_per_atom": 11, "cohesive_energy_eV_per_atom": 4.7, "band_gap_eV": 0.0, "states_at_fermi_level_per_eV_per_atom": 0.55, "unenhanced_sommerfeld_coefficient_mJ_per_K2_per_mol_of_atoms": 1.29, "density_g_per_cm3": 8.02, "volume_Å3_per_atom": 23.92, "magnetic_order": "none", "formation_energy_with_spin_orbit_eV_per_atom": -0.892, "band_gap_with_spin_orbit_eV": 0.0, "states_at_fermi_level_with_spin_orbit_per_eV_per_atom": 0.54, "dimensions_of_bonding": 3, "is_polar": true, "nearest_neighbours_Å": {"Ge–Ge": 2.46, "Au–Ge": 2.5, "La–Ge": 3.26}, "neighbours": {"La1": "8 Ge (2 at 3.28, 2 at 3.33 and 4 at 3.34 Å) and 4 Au at 3.37 Å", "La2": "10 Ge (2 at 3.26, 4 at 3.33 and 4 at 3.37 Å) and 2 Au at 3.32 Å", "Au": "3 Ge (1 at 2.50 and 2 at 2.52 Å) and 6 La (2 at 3.32 and 4 at 3.37 Å)", "Ge1": "1 Au at 2.50 Å, 2 Ge at 2.51 Å and 6 La (2 at 3.26 and 4 at 3.34 Å)", "Ge2": "1 Ge at 2.46 Å, 2 Au at 2.52 Å and 6 La (2 at 3.33 and 4 at 3.37 Å)", "Ge3": "3 Ge (1 at 2.46 and 2 at 2.51 Å) and 6 La (2 at 3.28 and 4 at 3.33 Å)"}, "lowest_mixture_of_other_formulas": [{"formula": "La3Au2Ge4", "space_group": "C2/m", "share_of_atoms": 0.75, "formation_energy_eV_per_atom": -0.928, "structure_is_from": "Alexandria"}, {"formula": "La6Ge11", "space_group": "P2_1/c", "share_of_atoms": 0.236, "formation_energy_eV_per_atom": -0.808, "structure_is_from": "the Materials Project"}, {"formula": "Ge", "share_of_atoms": 0.014}], "energy_above_that_mixture_meV_per_atom": 7}, "structure": {"cell": {"a": 4.401, "b": 4.414, "c": 14.771}, "sites": [["La", "2a", 0, 0, 0], ["La", "2b", 0, 0.5, 0.2557], ["Au", "2a", 0, 0, 0.5875], ["Ge", "2a", 0, 0, 0.418], ["Ge", "2b", 0, 0.5, 0.6695], ["Ge", "2b", 0, 0.5, 0.836]], "relaxed_in": "r²SCAN", "before_relaxation": {"source": "a calculated one, made by putting other elements into a structure from the Materials Project or the Crystallography Open Database and relaxing it with the learned potential PET-OMat", "space_group": "Imm2", "cell": {"a": 4.358, "b": 4.429, "c": 14.977}, "sites": [["La", "2a", 0, 0, 0], ["La", "2b", 0, 0.5, 0.2575], ["Au", "2a", 0, 0, 0.5894], ["Ge", "2a", 0, 0, 0.4215], ["Ge", "2b", 0, 0.5, 0.6699], ["Ge", "2b", 0, 0.5, 0.836]]}}, "notes_on_the_results": {"notes": ["The crystal lies 11 meV per atom above another structure of this formula, one from Alexandria in space group C2/m. That structure has a formation energy of −0.890 eV per atom and 23.9 Å³ per atom, and is listed with 12 atoms in its primitive cell. On its own mesh of k-points, that structure's gap is zero in r²SCAN.", "No lower state came from starting with parallel or opposed spins."]}, "run_times": {"relaxation_and_ground_state": ["The learned potential PET-MAD, first guess at the structure, which DFT may not use (6 atoms): 9 s on 4 vCPUs (AMD EPYC).", "Our DFT code, r²SCAN single point, 10 runs: from 15 s (6 atoms, 240 k-points, light settings) to 81 s (12 atoms, 120 k-points, spin-polarised, light settings) on 4 vCPUs (AMD EPYC), summing to 5.6 min.", "Our DFT code, r²SCAN single point, 3 runs (12 atoms, spin-polarised, light settings): from 23 s (120 k-points) to 36 s (128 k-points) on 16 vCPUs (AMD EPYC), summing to 84 s.", "Our DFT code, r²SCAN relaxation (6 atoms, 288 k-points, 6 steps): 52 s on 4 vCPUs (AMD EPYC).", "Our DFT code, r²SCAN single point with band energies (6 atoms, 336 k-points, bands at 296 k-points): 22 s on 16 vCPUs (AMD EPYC).", "Our DFT code, r²SCAN single point with density of states (6 atoms, 147 k-points, 1,176-point k-mesh for the density of states): 32 s on 4 vCPUs (AMD EPYC).", "Our DFT code, r²SCAN+SOC single point with density of states (6 atoms, 147 k-points, 1,176-point k-mesh for the density of states): 35 s on 16 vCPUs (AMD EPYC).", "Together these used 66 vCPU-minutes."]}}